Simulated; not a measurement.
{"fragment": "Ru(PF3)", "formula": "RuPF3", "covered_by": "Si*, 14 in the cell, or 14.4 a nm²", "face": "CsCl-type RuSi(110)", "about": "Part of a network of reactions for the thermal atomic layer deposition of RuSi on itself. The slab was cut from the crystal at rev-vdW-DF2's lattice (a = 2.931 Å), and is 6.3 Å thick, with its lowest 50% of atoms held and Ru and Si outermost. In rev-vdW-DF2 it had the lowest surface energy of 8 endings of 5 low-index faces that aren't polar, each in its smallest cell, at chemical potentials midway between those of the film's equilibria with its two neighbouring solids. In rev-vdW-DF2's tests of this slab with Cl, CO and an adatom, a finer k-mesh than the energies' moved an energy of adsorption by up to 0.03 eV (1.5%), a wider cell (where the site was the same) by 0.02 eV (1.1%), and more held layers by 0.04 eV (2.2%), where the percentages are of those energies' mean size. The film is taken to be this form of the crystal, though it may grow in another, or be amorphous.", "method": "Plane-wave PAW DFT in our DFT code. rev-vdW-DF2 made the structures and vibrations, from starts that learned potentials proposed, and r²SCAN+rVV10, optB88-vdW and RPBE are single points on those structures. optB88-vdW is close kin to rev-vdW-DF2, so their agreement shows little. RPBE has no dispersion, so it binds large fragments too weakly, to the slab and to each other. A star marks what is adsorbed. Energies are electronic, with no zero-point energy unless they say so. PET-MAD ran with D3 dispersion. The slab is Ru32Si32, with its lowest 32 atoms held, in a cell of 0.97 nm² by 25 Å, with a dipole correction. Its k-mesh is 2×2 shifted for structures and 3×3 for energies, which are extrapolated from a Gaussian smearing of 0.2 eV. Each energy had a search for lower electronic states. rev-vdW-DF2's also tested for a magnet, and the other methods have spin only where it found one. In a bond or a structure the slab's atoms are marked (s) and the layer's (l), and z is from the slab's highest atom under the layer alone. Atoms count as bonded within 1.22 times the sum of their covalent radii plus 0.1 Å, and hollows of different stacking aren't told apart. Wavenumbers are with the slab held still, so by the reduced mass the stretch of a bond to one of its atoms is too low, by up to about half where that atom is much the lighter. The layer is held still too, so the stretch of a heavy atom's bond to one of its light atoms can be several times too low. The layer serves as the surface. Its atoms stay near their places in the lowest arrangement found in which all touch the slab, and none of the slab's moves by over about 1.8 Å. Each energy is taken against that layer alone. Whatever the equation names is added to the whole layer. Whether such a layer would form, or last at a process's temperature, isn't tested here.", "the_layer_alone_in_rev-vdW-DF2": {"copies_by_their_bonds": {"Si to 1 Ru and 1 Si": 10, "Si to 2 Ru and 1 Si": 4}, "contacts_of_bonding_length_between_copies": {"Si–Si": 22}}, "known_errors": ["Against 9 binding energies of H, O and small molecules on Ru, Rh and Ir, derived from measurements, the mean absolute error was 0.33 eV (29% of the mean size) in rev-vdW-DF2, 0.49 (43%) in r²SCAN+rVV10, 0.33 (29%) in optB88-vdW and 0.29 (25%) in RPBE. In rev-vdW-DF2, all of them were too strong. RPBE's error is mostly that of NH₃ and two alkanes, which it binds too weakly or not at all. In rev-vdW-DF2, 7 differences between them of over 0.2 eV (0.61 on average) were 25% off, and 100% had the right sign. So rev-vdW-DF2 missed our pass mark (0.2 eV and 25%, with differences under 50% off and 85% right in sign). Trends between faces are barely tested. No measured case had a halogen, a precursor or a large ligand, or was on Mo or a compound.", "In all 26 whole reactions that were checked against tabulated enthalpies (of metal halides, carbonyls and RuO₄), all four methods put the way from the gaseous precursor to the film too far uphill, by a mean 1.6 to 1.9 eV a molecule (47% to 57% of the mean size). Their spread doesn't show this error, and how it's shared among the steps is unknown.", "That check is of clean faces. Among spectators only two values were checked, water's binding among O on Ru and CO's barrier to burning among O on Rh (with 0.44 of a layer, against the measured 0.5), and the mean absolute error was 0.18 eV (20% of the mean size) in rev-vdW-DF2, 0.33 (37%) in r²SCAN+rVV10, 0.18 (21%) in optB88-vdW and 0.27 (30%) in RPBE. These are too few for a pass.", "A lower arrangement may exist. A fragment that is no step's reactant has seldom had such a start.", "Of 161 random states and tops on covered faces, a search twice as long from another seed found one lower by over 0.1 eV for 29 (18%), by 1.12 eV at most, and only a higher one for 25. It found one for 1 of the 2 that had none.", "In 14 random cases with no spin in the narrower cells, VASP's r²SCAN+rVV10 gave the saddles' heights over their two ends within 0.008 eV of this program's on average (1.0% of their mean size), and 0.04 eV at worst."], "search": "The learned potential PET-MAD relaxed 112 starts, and then 96 changes to the lowest. Another learned potential relaxed the lowest again, with more starts. DFT relaxed 5 of the proposed structures.", "reaction": "Ru(solid) + 3 HF(g) + PH3(g) → Ru(PF3)* + 3 H2(g)", "its_energy_eV": {"covered": {"rev-vdW-DF2": -3.56, "r²SCAN+rVV10": -4.05, "optB88-vdW": -3.64, "RPBE": -2.84, "range": "1.21 eV, 34% of their mean size (0.49 eV without RPBE)", "signs": "agree"}, "clean": {"rev-vdW-DF2": -1.21, "r²SCAN+rVV10": -1.57, "optB88-vdW": -1.44, "RPBE": -0.54}}, "rise_from_the_clean_face_eV": {"rev-vdW-DF2": -2.35, "r²SCAN+rVV10": -2.49, "optB88-vdW": -2.2, "RPBE": -2.3, "range": "0.29 eV, 12% of their mean size (0.29 eV without RPBE)", "signs": "agree"}, "in_rev-vdW-DF2": {"bonded": "Ru to 1 Ru and 6 Si", "bonded_on_the_clean_face": "Ru to 2 Ru and 2 Si", "bonds_to_the_slab_Å": {"Ru1–Si(l)": [2.35, 2.39, 2.44, 2.45, 2.48], "Ru1–Si(s)": [2.87], "Ru1–Ru(s)": [3.04]}, "own_bonds_Å": {"Ru1–P3": 2.18, "F2–P3": 1.58, "P3–F4": 1.58, "P3–F5": 1.58}, "bader_charge_e": -0.68, "bader_charges_e": {"Ru1": -0.64, "F2": -0.8, "P3": 2.35, "F4": -0.8, "F5": -0.8}, "work_function_eV": {"the_layer_alone": 4.31, "with_it": 4.74}, "wavenumbers_cm-1": "20 34 36 115 167 175 242 256 293 354 360 501 807 812 820", "structure_Å": "Ru1 0.00 0.00 2.71; F2 1.39 -0.07 5.67; P3 0.02 0.10 4.88; F4 -0.47 1.41 5.62; F5 -0.82 -0.93 5.74; Si(s) -0.40 0.76 -0.02; Ru(s) 0.49 -1.47 0.09; Si(l) -2.34 -0.73 2.34; Si(l) 2.08 -0.71 1.89; Si(l) 1.48 1.90 2.30; Si(l) 0.19 -2.41 2.40; Si(l) -1.61 1.60 1.97"}, "doubts": ["Some of these results are doubtful; see the notes after them."], "notes_on_the_results": {"doubts": ["In rev-vdW-DF2 1 of 5 starts of Ru(PF3)* didn't stay as they were. The lowest of those moved an atom of the surface by 2.0 Å, 0.38 eV above the given state."]}, "run_times": ["a search for a fragment's layers with the learned potential PET-MAD (84 atoms): 1,604 s on 16 vCPUs (AMD EPYC).", "anneals by molecular dynamics, and relaxations with a learned potential, and not DFT (78 atoms): 102 s on one shared H100.", "relaxations with a learned potential, and not DFT, 2 runs (78 to 83 atoms): 2 to 33 s each on one shared H100.", "rev-vdW-DF2 relaxation of a slab in our DFT code, 10 runs (78 to 83 atoms): 53 to 396 s each on 16 vCPUs (AMD EPYC, Intel Xeon).", "rev-vdW-DF2 single point on a slab in our DFT code, with a search for lower electronic states, 4 runs (78 to 83 atoms): 32 to 275 s each on 16 vCPUs (AMD EPYC, Intel Xeon).", "a search for a fragment's poses with the learned potential PET-MAD (83 atoms): 699 s on 16 vCPUs (AMD EPYC).", "r²SCAN+rVV10 single point on a slab in our DFT code, with a search for lower electronic states, 2 runs (78 to 83 atoms): 114 to 216 s each on 16 vCPUs (AMD EPYC, Intel Xeon).", "optB88-vdW single point on a slab in our DFT code, with a search for lower electronic states, 2 runs (78 to 83 atoms): 37 to 54 s each on 16 vCPUs (AMD EPYC).", "RPBE single point on a slab in our DFT code, with a search for lower electronic states, 2 runs (78 to 83 atoms): 26 to 150 s each on 16 vCPUs (AMD EPYC, Intel Xeon).", "rev-vdW-DF2 force constants of an adsorbate by finite differences in our DFT code (83 atoms): 626 s on 16 vCPUs (Intel Xeon)."]}